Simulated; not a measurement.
{"material": "amorphous Be₀.₈Hf₀.₂O₁.₂ on InGaAs₂", "family": "amorphous insulators on silicon, germanium and other cubic channels", "design": {"channel": "InGaAs2", "host": "Be", "guest": "Hf", "share": 0.2, "nitrogen": 0}, "what": "one cell of amorphous Be₀.₈Hf₀.₂O₁.₂", "formula": "Be48Hf12O72", "method": "Quenched from the melt with the learned potential PET-MAD, which also gave the vibrations, and relaxed with its cell in r²SCAN (our DFT code). The gap with vibrations is from one snapshot, so its difference from the gap at rest is noisy. A gap is at Γ. It passes over one filled level for every 20 anions, and up to as many empty ones that are spread over fewer than ten atoms. The optical permittivity is from r²SCAN in VASP.", "check_against_measurements": {"summary": "This method failed its check, against internal photoemission from one group on 12 channels and photoemission from seven groups on silicon. Between channels, a change in the insulator's conduction edge over the channel's valence edge was 0.68 eV off (root mean square), where 0.5 was allowed and predicting no change gives 0.70. A change of insulator was 0.69 eV off for electrons, against 0.64, and 0.87 for holes, against 0.92. Without silica, both were about twice as far off as predicting no change. Against internal photoemission, the conduction edges of insulators other than silica lay 0.5 eV too low on silicon, on average, and 0.5 eV too high on germanium. Barriers for holes were 0.7 eV too high on average, and Al₂O₃'s and HfO₂'s on silicon 0.9 to 2.3 eV too high. Nine of the alloy channels weren't compared, SiGe among them. The channel's gap, which the barrier for electrons subtracts, is unchecked, as are the density, the permittivity and the bonds.", "properties": {}}, "caveats": ["By our own rule, a cell is partly crystallised if its cations' strongest Bragg peak is over half a perfect crystal's. Glassy ones have 0.15 to 0.4 of it, and some lie between.", "The hybrid's gaps of these glasses can miss those of real films by about 2 eV either way. Silica's is 9.9 eV against a measured 8.9 (Afanas'ev and Stesmans, 2000)."], "quench_ps": 15.0, "partly_crystallised": false, "density_g_cm3": 4.67, "optical_permittivity_zz": 3.076, "gap_ev": {"r2scan": 5.163, "hse06": 6.319, "dielectric_dependent_pbe0": 7.813, "dielectric_dependent_pbe0_with_vibrations": 7.491}, "cations": {"Be": {"anions_around": 3.562, "median_bond_angstrom": 1.598}, "Hf": {"anions_around": 6.75, "median_bond_angstrom": 2.126}}, "largest_force_left_ev_angstrom": 0.025, "structure_from_learned_potential": {"lattice_angstrom": [[10.986, 0.0, 0.0], [0.0, 10.986, 0.0], [0.0, 0.0, 10.986]], "sites_fractional": [["O", 0.1523, 0.3122, 0.9764], ["O", 0.3184, 0.5141, 0.1161], ["O", 0.1318, 0.6654, 0.9711], ["Be", 0.2043, 0.9726, 0.1911], ["Be", 0.2698, 0.4051, 0.2269], ["Hf", 0.8867, 0.0593, 0.1653], ["O", 0.4777, 0.3398, 0.0615], ["O", 0.9709, 0.4691, 0.0437], ["Be", 0.085, 0.8236, 0.5295], ["O", 0.2248, 0.0661, 0.0652], ["Be", 0.2248, 0.2355, 0.8714], ["Hf", 0.0447, 0.0918, 0.6656], ["O", 0.9394, 0.2404, 0.632], ["Be", 0.7283, 0.3262, 0.1142], ["Hf", 0.5723, 0.32, 0.6846], ["O", 0.496, 0.5314, 0.9251], ["Be", 0.005, 0.7271, 0.9714], ["Be", 0.4805, 0.2383, 0.9557], ["O", 0.0545, 0.2259, 0.1667], ["Be", 0.634, 0.4435, 0.48], ["Be", 0.041, 0.3272, 0.2642], ["Be", 0.3962, 0.4844, 0.839], ["O", 0.6118, 0.9484, 0.8095], ["Be", 0.2304, 0.1035, 0.4285], ["O", 0.028, 0.8687, 0.4148], ["O", 0.4999, 0.1678, 0.5975], ["Be", 0.3416, 0.1769, 0.2963], ["O", 0.8887, 0.0214, 0.5477], ["O", 0.8022, 0.7903, 0.6659], ["O", 0.8234, 0.7103, 0.4257], ["O", 0.4997, 0.3687, 0.4923], ["O", 0.3773, 0.9499, 0.8853], ["O", 0.0608, 0.5409, 0.4477], ["O", 0.2916, 0.4971, 0.5215], ["O", 0.1317, 0.4403, 0.2334], ["Hf", 0.1581, 0.4948, 0.0318], ["O", 0.8566, 0.5685, 0.6061], ["Be", 0.7543, 0.5128, 0.695], ["Hf", 0.961, 0.2851, 0.0024], ["Be", 0.4864, 0.748, 0.3675], ["Hf", 0.6662, 0.5729, 0.9672], ["O", 0.7293, 0.3971, 0.9905], ["Be", 0.4338, 0.239, 0.4999], ["Be", 0.0977, 0.0008, 0.0195], ["O", 0.2774, 0.0464, 0.3044], ["O", 0.6348, 0.9575, 0.5334], ["O", 0.7211, 0.1577, 0.6493], ["O", 0.9467, 0.3357, 0.3686], ["O", 0.6817, 0.0936, 0.2031], ["Be", 0.3659, 0.5029, 0.638], ["O", 0.5373, 0.56, 0.162], ["Be", 0.991, 0.0061, 0.4346], ["Hf", 0.7617, 0.9676, 0.6732], ["O", 0.5048, 0.0966, 0.0221], ["Be", 0.434, 0.3057, 0.1883], ["Be", 0.5448, 0.625, 0.6027], ["O", 0.914, 0.9991, 0.7871], ["O", 0.3153, 0.2166, 0.4358], ["Be", 0.8923, 0.5791, 0.1283], ["O", 0.9245, 0.0955, 0.34], ["O", 0.3911, 0.4277, 0.2987], ["Be", 0.4711, 0.9413, 0.7751], ["O", 0.1691, 0.7136, 0.5669], ["O", 0.6723, 0.1455, 0.4139], ["Be", 0.8306, 0.7005, 0.5638], ["O", 0.1466, 0.1746, 0.7766], ["O", 0.289, 0.8586, 0.2], ["O", 0.462, 0.8909, 0.3983], ["Be", 0.4545, 0.4788, 0.0567], ["Be", 0.1764, 0.5812, 0.5111], ["O", 0.7537, 0.3639, 0.4952], ["O", 0.985, 0.0918, 0.9961], ["Be", 0.2236, 0.6509, 0.87], ["Be", 0.1686, 0.7815, 0.6853], ["O", 0.5837, 0.2616, 0.8545], ["Hf", 0.8781, 0.5026, 0.4319], ["O", 0.6231, 0.5105, 0.6197], ["Be", 0.8714, 0.0703, 0.908], ["O", 0.6651, 0.3473, 0.235], ["Be", 0.6321, 0.2152, 0.2883], ["O", 0.352, 0.1991, 0.9025], ["Be", 0.8426, 0.7129, 0.78], ["Be", 0.2643, 0.7371, 0.2575], ["Be", 0.1881, 0.2043, 0.1092], ["O", 0.2626, 0.5195, 0.8685], ["O", 0.6197, 0.756, 0.2892], ["O", 0.5162, 0.9511, 0.1905], ["O", 0.7778, 0.998, 0.9975], ["Hf", 0.8478, 0.208, 0.4692], ["O", 0.4384, 0.8696, 0.6584], ["O", 0.3794, 0.6722, 0.3136], ["O", 0.8133, 0.9004, 0.2477], ["Be", 0.5162, 0.865, 0.5347], ["Be", 0.4107, 0.5593, 0.2359], ["O", 0.1132, 0.0781, 0.4968], ["Be", 0.6534, 0.4912, 0.237], ["Be", 0.6809, 0.6804, 0.3987], ["O", 0.6758, 0.537, 0.3754], ["O", 0.4853, 0.1893, 0.2592], ["Hf", 0.6502, 0.9496, 0.3236], ["Be", 0.253, 0.8865, 0.8734], ["O", 0.7499, 0.3744, 0.7454], ["Be", 0.0137, 0.8851, 0.8108], ["O", 0.2626, 0.7622, 0.7889], ["O", 0.413, 0.403, 0.7256], ["O", 0.2879, 0.2665, 0.191], ["O", 0.1335, 0.6876, 0.2635], ["O", 0.8411, 0.2147, 0.8662], ["O", 0.4236, 0.6274, 0.6739], ["O", 0.7551, 0.6085, 0.8167], ["O", 0.6249, 0.7554, 0.0306], ["Be", 0.3793, 0.7524, 0.6996], ["Be", 0.8258, 0.2514, 0.72], ["Be", 0.6178, 0.11, 0.5442], ["O", 0.0832, 0.8898, 0.6678], ["Be", 0.7175, 0.3096, 0.8787], ["O", 0.568, 0.7194, 0.5019], ["O", 0.9311, 0.7156, 0.0872], ["Hf", 0.6116, 0.9391, 0.9943], ["O", 0.9356, 0.5779, 0.2663], ["O", 0.0497, 0.9413, 0.1643], ["O", 0.8341, 0.236, 0.1182], ["O", 0.1215, 0.9155, 0.9062], ["O", 0.9539, 0.76, 0.8446], ["Be", 0.3572, 0.0739, 0.9701], ["Be", 0.5346, 0.0928, 0.1615], ["O", 0.7447, 0.5791, 0.1397], ["Hf", 0.964, 0.7773, 0.2615], ["Be", 0.6277, 0.6881, 0.1637], ["Be", 0.3808, 0.4287, 0.4363], ["Be", 0.0805, 0.5599, 0.3037], ["Be", 0.3861, 0.9308, 0.276]]}, "structure_after_r2scan": {"lattice_angstrom": [[10.828, 0.022, 0.194], [0.022, 11.017, 0.01], [0.194, 0.01, 11.11]], "sites_fractional": [["O", 0.1404, 0.3289, 0.9466], ["O", 0.3193, 0.5102, 0.1143], ["O", 0.1285, 0.668, 0.9736], ["Be", 0.203, 0.9681, 0.189], ["Be", 0.2692, 0.4059, 0.2219], ["Hf", 0.888, 0.0633, 0.167], ["O", 0.4841, 0.3386, 0.0636], ["O", 0.9689, 0.4733, 0.0475], ["Be", 0.0849, 0.8238, 0.5305], ["O", 0.2269, 0.0621, 0.0668], ["Be", 0.2261, 0.239, 0.8628], ["Hf", 0.0492, 0.0914, 0.6652], ["O", 0.9425, 0.2387, 0.629], ["Be", 0.7274, 0.3268, 0.1141], ["Hf", 0.5744, 0.3178, 0.6836], ["O", 0.5023, 0.5287, 0.9255], ["Be", 0.001, 0.7316, 0.9748], ["Be", 0.4805, 0.239, 0.9578], ["O", 0.0578, 0.2293, 0.1593], ["Be", 0.6315, 0.442, 0.48], ["Be", 0.04, 0.3286, 0.2574], ["Be", 0.4033, 0.493, 0.8356], ["O", 0.6136, 0.9456, 0.8107], ["Be", 0.2318, 0.1022, 0.427], ["O", 0.0299, 0.8664, 0.416], ["O", 0.4973, 0.1675, 0.5997], ["Be", 0.3445, 0.1773, 0.2979], ["O", 0.8903, 0.0211, 0.547], ["O", 0.8073, 0.7902, 0.6652], ["O", 0.8218, 0.7116, 0.4253], ["O", 0.4974, 0.3682, 0.4915], ["O", 0.3748, 0.9518, 0.8844], ["O", 0.0619, 0.5387, 0.4433], ["O", 0.2889, 0.4947, 0.5269], ["O", 0.1296, 0.4408, 0.2284], ["Hf", 0.1587, 0.4953, 0.027], ["O", 0.856, 0.5681, 0.6023], ["Be", 0.7537, 0.5129, 0.6938], ["Hf", 0.9576, 0.2909, 0.9969], ["Be", 0.4846, 0.748, 0.3671], ["Hf", 0.6709, 0.5726, 0.9699], ["O", 0.7352, 0.3946, 0.9891], ["Be", 0.4322, 0.2388, 0.504], ["Be", 0.0962, 0.0025, 0.0198], ["O", 0.2776, 0.0477, 0.3017], ["O", 0.6352, 0.9562, 0.5338], ["O", 0.7207, 0.1571, 0.6478], ["O", 0.9468, 0.3339, 0.3658], ["O", 0.6844, 0.095, 0.2059], ["Be", 0.361, 0.5, 0.6419], ["O", 0.537, 0.559, 0.1614], ["Be", 0.9932, 0.0044, 0.4349], ["Hf", 0.7619, 0.9669, 0.6722], ["O", 0.5059, 0.0949, 0.0236], ["Be", 0.4396, 0.3057, 0.1902], ["Be", 0.5429, 0.6236, 0.6022], ["O", 0.9112, 0.0012, 0.7874], ["O", 0.3171, 0.2138, 0.4366], ["Be", 0.8934, 0.5806, 0.1311], ["O", 0.9296, 0.0947, 0.3396], ["O", 0.3869, 0.4276, 0.2993], ["Be", 0.4727, 0.9391, 0.7766], ["O", 0.1626, 0.7097, 0.5691], ["O", 0.6721, 0.1441, 0.4147], ["Be", 0.8313, 0.7004, 0.562], ["O", 0.161, 0.1684, 0.7658], ["O", 0.2911, 0.8578, 0.2026], ["O", 0.4591, 0.8903, 0.4004], ["Be", 0.4565, 0.4765, 0.0558], ["Be", 0.1734, 0.5788, 0.5115], ["O", 0.7508, 0.3609, 0.497], ["O", 0.9854, 0.0962, 0.9943], ["Be", 0.223, 0.6577, 0.8723], ["Be", 0.1626, 0.7784, 0.6857], ["O", 0.5835, 0.2626, 0.8534], ["Hf", 0.8774, 0.4994, 0.431], ["O", 0.6215, 0.5095, 0.6192], ["Be", 0.8715, 0.0728, 0.9091], ["O", 0.6629, 0.348, 0.236], ["Be", 0.6336, 0.2146, 0.2899], ["O", 0.3487, 0.2022, 0.9115], ["Be", 0.8428, 0.7141, 0.7793], ["Be", 0.2644, 0.7365, 0.2587], ["Be", 0.193, 0.1904, 0.1249], ["O", 0.2695, 0.5304, 0.8686], ["O", 0.6197, 0.7543, 0.2892], ["O", 0.5181, 0.952, 0.1923], ["O", 0.7774, 0.9985, 0.9993], ["Hf", 0.8498, 0.2056, 0.4702], ["O", 0.4408, 0.8676, 0.6617], ["O", 0.378, 0.6712, 0.3148], ["O", 0.8142, 0.9034, 0.2532], ["Be", 0.5162, 0.8637, 0.5354], ["Be", 0.4089, 0.5584, 0.236], ["O", 0.1144, 0.0737, 0.4955], ["Be", 0.6536, 0.4914, 0.2384], ["Be", 0.6793, 0.6797, 0.398], ["O", 0.6748, 0.5356, 0.3757], ["O", 0.4877, 0.1888, 0.259], ["Hf", 0.6488, 0.9517, 0.3253], ["Be", 0.2492, 0.8912, 0.8684], ["O", 0.7521, 0.3747, 0.7437], ["Be", 0.009, 0.8885, 0.8132], ["O", 0.2574, 0.7664, 0.7872], ["O", 0.4123, 0.4026, 0.7283], ["O", 0.2896, 0.2648, 0.1927], ["O", 0.1331, 0.6871, 0.2621], ["O", 0.8418, 0.2156, 0.8638], ["O", 0.4201, 0.6252, 0.6771], ["O", 0.7557, 0.6076, 0.8145], ["O", 0.6277, 0.7535, 0.0325], ["Be", 0.3773, 0.7519, 0.7006], ["Be", 0.8283, 0.2513, 0.7192], ["Be", 0.6167, 0.1079, 0.5453], ["O", 0.0822, 0.89, 0.6675], ["Be", 0.7175, 0.3109, 0.8766], ["O", 0.5654, 0.7184, 0.5018], ["O", 0.9282, 0.7201, 0.0932], ["Hf", 0.6122, 0.936, 0.9944], ["O", 0.9337, 0.5774, 0.2677], ["O", 0.0511, 0.9434, 0.1629], ["O", 0.8352, 0.2384, 0.1217], ["O", 0.1165, 0.9188, 0.9058], ["O", 0.9493, 0.7628, 0.849], ["Be", 0.3562, 0.0742, 0.9714], ["Be", 0.5382, 0.0923, 0.161], ["O", 0.7455, 0.5772, 0.1408], ["Hf", 0.9606, 0.7755, 0.2666], ["Be", 0.6287, 0.6865, 0.1645], ["Be", 0.3774, 0.4268, 0.4369], ["Be", 0.0802, 0.5596, 0.3007], ["Be", 0.3859, 0.9318, 0.2765]]}, "run_times": ["r²SCAN and HSE06 on the channel's crystal in our DFT code (8 atoms): 279 s on 16 vCPUs (AMD EPYC).", "melt, quench and vibrations of the glass with PET-MAD, 6 runs (132 atoms): 2,787 to 2,950 s each on 4 vCPUs (AMD EPYC).", "r²SCAN relaxation of the glass in our DFT code, 6 runs (132 atoms): 144 to 952 s each on 16 vCPUs (AMD EPYC, Intel Xeon).", "levels of the glass in our DFT code, once with HSE06 and twice with dielectric-dependent PBE0, 6 runs (132 atoms): 293 to 838 s each on 16 vCPUs (AMD EPYC, Intel Xeon).", "melt and quench of the insulator on the channel with PET-MAD, 10 runs (287 atoms): 666 to 1,872 s each on 16 vCPUs (AMD EPYC, Intel Xeon).", "r²SCAN relaxation of the stack in our DFT code, 10 runs (287 atoms): 235 to 512 s each on 16 vCPUs (AMD EPYC, Intel Xeon)."]}